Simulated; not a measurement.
{"formula": "TiCoPt6", "space_group": "P4/mmm", "property": "magnetocrystalline anisotropy and orbital moments", "method": {"name": "r²SCAN with spin–orbit coupling, in the projected form, by second variation, summed by tetrahedra", "program": "dft", "known_error": "On 20 ferromagnetic metals in our tests, given their measured structures and orders, it had the measured easy direction for 16 and the anisotropy constant within a factor of two for 10, but another order can reverse its sign. r²SCAN has no unique form for spins that can tilt. On 60 random magnets with small cells, in the DFT code but with smearing, older PAW data and coarser k-meshes, the spin–orbit part in its multicollinear form, which we trust less, differed from the projected form's by a median of 21%, and had the other sign for 6. In the projected form, second variation came within 10% of self-consistent runs for 56 of the 58 of those that had both."}, "notes": ["With so heavy an element, second variation can be a third off a self-consistent result.", "The anisotropy is for 0 K, and includes the dipolar energy. We haven't tested the orbital moments against measurements.", "An element's sites are numbered as they come in the structure.", "The remaining notes are on the crystal's structure and ground state.", "r²SCAN can give a metal moments that are too large, or that the real one lacks, and can choose the wrong order."], "structure": {"cell": {"a": 5.519, "c": 3.883}, "sites": [["Ti", "1a", 0, 0, 0], ["Co", "1c", 0.5, 0.5, 0], ["Pt", "2f", 0, 0.5, 0], ["Pt", "4k", 0.2488, 0.2488, 0.5]], "relaxed_in": "r²SCAN", "starting_structure": "a calculated one from the Alexandria database"}, "values": {"anisotropy_constant_MJ_per_m3": -0.31, "anisotropy_energy_meV_per_magnetic_atom": -0.23, "easy_plane_at_right_angles_to": "c", "direction_is_clear_of_the_k_point_error": true, "field_that_turns_it_out_of_the_plane_T": 2.5, "spin_magnetisation_T": 0.31, "orbital_moments_μB": {"spins along c": {"Ti": 0.01, "Co": 0.081, "Pt1": 0.027, "Pt2": 0.027}, "spins along a": {"Ti": 0.007, "Co": 0.09, "Pt1": 0.028, "Pt2": 0.026}}}, "ground_state": {"method": "r²SCAN", "program": "dft", "energy_above_hull_meV_per_atom": 0, "magnetic_order": "ferromagnetic"}, "notes_on_the_results": {"notes": ["Spin–orbit coupling is added to the collinear state by second variation. In r²SCAN the spin moments within atomic spheres are Co 2.39, Pt1 0.15, Pt2 0.13 μB.", "The spins lie in the plane at right angles to c. Along c they cost 0.227 meV per magnetic atom more, so K = −0.307 MJ/m³, to within about 0.114 from the k-points and how they are summed.", "In meV per magnetic atom, the energy along a less that along c is made of −0.209 from spin–orbit coupling in second variation with smearing, −0.026 from removing the smearing and +0.008 from the dipolar fields between the atoms (without a sample's shape). Half the change in each element's spin–orbit energy is Ti −0.016, Co −0.148, Pt +0.047. That splits what two elements cause together equally between them, and would add up to the first part if second order were exact. Here the shares add up to −0.117, which is far from it, so they are at best a rough guide to which element causes the anisotropy.", "Orbital moments are means over a site's atoms, projected on orthogonalised (Löwdin) atomic orbitals, in second variation, and positive where parallel to the atom's spin.", "As a magnet it has no easy axis, and so no magnetic hardness.", "The dipolar part is summed over the spin density of the run without spin–orbit coupling. It leaves out each atom's field on itself, taking an atom to be all the points that lie nearest to it.", "In its projected form, r²SCAN sees the spin density only along the direction that is being tested, so a tilt of the spins away from that direction has no exchange field.", "By the DFT code's own check, second variation's spin–orbit part may be off even in sign, through terms of higher order in the coupling or too coarse a k-mesh.", "The finest k-mesh has 11,664 points. The directions' energies are summed on it by tetrahedra, which have no smearing but converge more slowly with the k-mesh. The density, the spin and orbital moments and the elements' shares have a Gaussian smearing of 0.1 eV. The PAW data and the cutoff, of 627 eV, are the defaults of the DFT code."]}, "run_times": {"this_property": ["r²SCAN single point (8 atoms, 432 k-points, spin-polarised): 39 s on 4 vCPUs (Intel Xeon).", "NumPy and SciPy, dipolar sum over the spin density: 5 s on 4 vCPUs (Intel Xeon).", "r²SCAN single point with force-theorem magnetic anisotropy, continued from the converged state, 2 runs (8 atoms, 432 k-points, spin-polarised): 6.0 min (3,456-point k-mesh for the non-self-consistent bands) and 13 min (11,664-point k-mesh for the non-self-consistent bands) on 4 vCPUs (Intel Xeon).", "Together these used 79 vCPU-minutes."]}}